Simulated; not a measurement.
{"film": "amorphous In–Ga–Zn oxide (In:Ga:Zn = 3:1:1)", "defect": "one added F", "series": "Added F atoms in amorphous In–Ga–Zn oxide (In:Ga:Zn = 3:1:1), from site to site", "method": "Plane-wave PAW DFT in our DFT code, at the one k-point (¼, ¼, ¼) and at the film's own fixed lattice. r²SCAN found the structures, with the middle of a smooth cutoff at 330 eV in the searches and then at 540 eV. HSE06, DD-PBE0 and HISS are single points at those structures, at 510 eV. DD-PBE0 has 1/ε∞ = 0.26 of exact exchange, by the film's calculated ε∞, and HISS is a double range-separated hybrid. An even number of electrons was relaxed without spin, and then tested for a lower magnetic state in r²SCAN, but not in the hybrids. \"HSE06, relaxed\" is no single point, but has each structure converged again in HSE06. At each charge DFT relaxed starting structures about the site. Where a first round of those gave a form of the wanted sort, with an even number of electrons, a learned potential proposed more. The lowest form of that sort was taken, which needn't be the lowest in the cell. Where hops were searched, it then settled, step by step, into any lower minimum that it reaches with its charge kept, either over less than 0.2 eV or, if that minimum is no hop away, by a way no higher than its lowest hop. The film wasn't annealed about it. Only the ion F⁻ was searched, between the film's atoms or in the place of an O that it pushes out. The first starts lay within about 3.5 Å of the chosen O, and were followed wherever they relaxed to. A formation energy has the Fermi level at the same method's conduction edge, counts F from ½F₂ at rest, and has Kumagai and Oba's correction for a charge's images. The edges are from a 2×2×2 mesh through Γ. Electrons that spread over more than a quarter of the atoms are the band's, and give no value. Atoms' charges and spins, lengths and harmonic wavenumbers are r²SCAN's, the last with all but the defect's own atoms held. A free energy adds the ideal gases, those atoms' modes and an O₂'s spin states, less the chosen O's three modes for each O of the film that those atoms include or replace, and no other change in the film's vibrations or edges. To see whether the glass itself had relaxed, each of r²SCAN's forms was undone and relaxed, which can miss a gain. A form one hop away wasn't, and may include one. It's the end of a hop that was recorded, and others may end lower. In, Ga and Zn count as bonded to O, F or N within 2.65, 2.35 and 2.5 Å, and to Cl within 0.35 more. Two anions are bonded within 2.1 Å, or 2.3 with Cl. A metal's count of O leaves out an added O₂. Its bond to O is broken or made if it passes that length by 0.15 Å on both sides. Coordinates are in Å from the middle of the defect's anions, or from the O that has most of a lone hole, as are a form's distances to the chosen site and to other forms. The film's change leaves out any atom that is added or taken out, with its bonds.", "film's_making": "The film is modelled by 8 cubic, periodic and stoichiometric cells of 168 atoms, with no surface and no hydrogen of their own. A learned potential cooled each from a melt, at 10 K/ps from 1,900 to 700 K, at no pressure. r²SCAN relaxed the cells to zero pressure, though a cube keeps a shear stress of about 1 GPa, and aged them: it put a vacancy (neutral, and +2) or a proton at each O, or a hydride beside each metal atom, relaxed, undid that and relaxed again, and kept any form that was over 0.04 eV lower with no O–O or metal–metal bond. A wider search can still find lower ones. A sputtered or ALD film isn't made so, and its structure may differ.", "known_errors": "At 30 sites of ten such defects in three compositions, r²SCAN's search was repeated with up to twice the starts and other random shakes. Of their 55 forms, 51 kept their energy within 0.05 eV. The other four differed by 0.3 to 0.5 eV (20 to 35% of r²SCAN's mean gap), two each way, so a search can miss a lower form. In cells four times as large, relaxed again in r²SCAN at the lower cutoff and with no new search, 55 formation energies moved by 0.13 eV, and 39 levels by 0.12 (root mean squares; both about 9% of that gap). Those of charged added O, of two holes and of two trapped electrons moved by up to 0.5. At the same structures, 16 r²SCAN levels differed in VASP by 0.04 eV, and 47 formation energies by 0.08 (root mean squares; 3 and 6% of that gap).", "lab_check": "No energy or level of this defect in an amorphous film was compared with a measurement, so those and their trends with composition are unchecked. In crystals, the enthalpies of making ZnF₂ and GaF₃ from their metals' oxides and F₂, with O₂ given off, were compared with measured ones, at 298 K and with r²SCAN's harmonic modes. HSE06's were 2.5% off (0.05 eV for each F; a root mean square), within our bar of 0.2 eV, r²SCAN's and DD-PBE0's 3%, and HISS's 6%. HSE06's gap of amorphous InGaZnO₄ is 21% under measured ones, and DD-PBE0's and HISS's are 8 to 9% over.", "cell": {"atoms": "In42 Ga14 Zn14 O98", "side_Å": 13.07, "film's_density_g/cm³": 6.27}, "site": "cell 5, site 126, an O that was chosen at random, apart from its cell's others", "cell's_gap_eV": {"r²SCAN": 1.24, "HSE06": 2.33, "DD-PBE0": 3.11, "HISS": 3.23, "HSE06, relaxed": 2.39}, "calculated_static_permittivity_in_the_correction": 13.9, "charges": [{"charge": "−1", "starting_structures": "45", "it_is": "a fluoride ion", "its_anions": [{"atom": "F", "its_metals_(and_how_many_O_each_has)": "In at 2.17 Å (4 O), Ga at 2.18 Å (4 O), In at 2.21 Å (5 O)", "Bader_charge_e": -0.81}], "from_the_chosen_site_Å": 4.81, "film's_change": {"furthest_move": "O by 0.29 Å"}, "atoms_within_3.5_Å_xyz": "F 0.00 0.00 0.00; In 2.06 0.60 0.30; Ga 0.28 -1.88 -1.05; In -2.19 -0.05 0.28; O -1.48 -1.34 -1.48; O 2.02 -1.36 -0.56; O -1.76 1.36 -1.36; O -1.62 -1.22 1.88; O 1.49 0.74 2.23; O 1.56 2.42 -0.46; Ga -1.34 0.16 -2.73; In 0.13 2.45 -1.92; O 0.46 0.52 -3.09; O 0.34 -3.23 0.20", "its_own_atoms'_wavenumbers_cm⁻¹": [456, 251, 194], "formation_energy_eV": {"r²SCAN": -2.85, "HSE06": -2.74, "DD-PBE0": -3.1, "HISS": -3.33, "HSE06, relaxed": -2.77}, "of_which_the_images'_correction_in_r²SCAN_eV": 0.1, "to_add_for_a_free_energy_eV": {"against": "1 bar of F₂", "100 °C": 0.33, "250 °C": 0.45}}], "note_on_the_runs": "A run of rough relaxations has up to four, with the time of all and the steps of the longest.", "run_times": ["rough r²SCAN relaxations of a search, in our DFT code, 13 runs (168 to 169 atoms): 66 to 1,868 s each on 4 vCPUs (AMD EPYC, Intel Xeon).", "relaxations with a learned potential, and not DFT (169 atoms): 7 s on one shared H100.", "r²SCAN relaxation and single point, in our DFT code, 2 runs (168 to 169 atoms): 273 to 348 s each on 8 vCPUs (AMD EPYC, Intel Xeon).", "single points in HSE06, DD-PBE0, HISS, with the search for lower states, in our DFT code (169 atoms): 49 s on one H100.", "HSE06 relaxation and single point, in our DFT code (169 atoms): 24 s on one H100.", "r²SCAN force constants by finite differences, in our DFT code, 2 runs (168 to 169 atoms): 194 to 294 s each on 8 vCPUs (AMD EPYC).", "the molecule F₂ in each method, with its modes, in our DFT code (2 atoms): 148 s on 8 vCPUs (AMD EPYC).", "rough r²SCAN relaxations of a search, in our DFT code (168 atoms): 42 s on 8 vCPUs (AMD EPYC).", "single points in HSE06, DD-PBE0, HISS, with the search for lower states, in our DFT code (168 atoms): 41 s on one H200.", "HSE06 relaxation and single point, in our DFT code (168 atoms): 20 s on one H200.", "single points in r²SCAN, HSE06, DD-PBE0, HISS, with the search for lower states, in our DFT code (168 atoms): 120 s on one H200.", "single points in HSE06, with the search for lower states, in our DFT code (168 atoms): 38 s on one H200."]}